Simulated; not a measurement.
{"formula": "ErPS", "space_group": "Pnma", "property": "elastic stiffness", "method": {"name": "r²SCAN, from the stresses under strains of about 1% with the atoms relaxed, at 0 K", "program": "our DFT code", "known_error": "In our tests of r²SCAN on semiconductors and insulators without moments, the bulk modulus was typically 6% from the measured one (167 crystals), and the shear modulus 4%, mostly too high (57)."}, "notes": ["The constants are the independent ones, in Voigt's notation, with x along a and y in the plane of a and b.", "The first three moduli are a polycrystal's, as Hill's means of Reuss's and Voigt's bounds, and they give the sound speeds and the Debye temperature. The hydrostatic bulk modulus is a single crystal's, in the limit of zero pressure. The minimum conductivity is Cahill's estimate of what vibrations alone would carry in the same solid fully disordered, at high temperature, and isn't the crystal's.", "An elastically stable crystal can still have unstable vibrations.", "With 4f held in the core, any softening from those electrons' order or their response to a strain is left out. In our tests on 19 such crystals of trivalent lanthanides, eight of them elements, the bulk modulus was typically 4% from the measured one.", "The remaining notes are on the crystal's structure and ground state.", "Er is calculated as trivalent, with its 4f electrons held in the core, so their moment and levels are left out. Its PAW file is pslibrary's, regenerated with an added f projector that was set by agreement with VASP."], "caution": "The crystal's structure or ground state is in some doubt; see the notes after the results.", "structure": {"cell": {"a": 5.305, "b": 5.275, "c": 16.562}, "sites": [["Er", "4c", 0.0124, 0.25, 0.1464], ["Er", "4c", 0.4853, 0.25, 0.8618], ["P", "8d", 0.208, 0.5364, 0.9974], ["S", "4c", 0.009, 0.25, 0.3156], ["S", "4c", 0.4867, 0.25, 0.6889]], "relaxed_in": "r²SCAN", "starting_structure": "a calculated one from the Materials Project"}, "values": {"bulk_modulus_GPa": 90.5, "shear_modulus_GPa": 60.0, "young_modulus_GPa": 147, "poisson_ratio": 0.23, "elastically_stable": true, "elastic_constants_GPa": {"C11": 198, "C12": 14.8, "C13": 51.8, "C22": 224, "C23": 42.1, "C33": 175, "C44": 47.8, "C55": 48.7, "C66": 51.7}, "density_g_per_cm3": 6.6, "hydrostatic_bulk_modulus_GPa": 90.5, "bulk_modulus_bounds_GPa": [90.5, 90.5], "shear_modulus_bounds_GPa": [57.7, 62.2], "universal_anisotropy_index": 0.39, "bulk_over_shear_modulus": 1.51, "young_moduli_along_x_y_z_GPa": [183, 214, 155], "linear_compressibilities_along_x_y_z_per_TPa": [3.8, 3.51, 3.74], "longitudinal_sound_speed_km_per_s": 5.08, "transverse_sound_speed_km_per_s": 3.01, "mean_sound_speed_km_per_s": 3.34, "debye_temperature_K": 370, "minimum_lattice_thermal_conductivity_W_per_m_K": 0.86}, "ground_state": {"method": "r²SCAN", "program": "our DFT code", "energy_above_hull_meV_per_atom": 0, "magnetic_order_without_4f_moments": "none"}, "notes_on_the_results": {"notes": ["The remaining notes are on the crystal's structure and ground state.", "Learned potentials relaxed some other structures of this formula and put them higher, and DFT didn't calculate them, so one may still be lower.", "In r²SCAN, a gap as narrow as this crystal's is often half the real one, or less."]}, "run_times": {"this_property": ["Our DFT code, r²SCAN relaxation in a fixed cell for the elastic constants, 7 runs (24 atoms, 120 k-points): from 18 s (1 step) to 59 s (4 steps) on 16 vCPUs (AMD EPYC), summing to 5.2 min."]}}